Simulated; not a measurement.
{"material": "amorphous SiO₂/largely crystalline HfO₂ with an oxide layer of 75% Ga and 25% Ti", "family": "dipole layers between amorphous silica and largely crystalline hafnia", "design": {"dopant": "Ga", "codopant": "Ti", "share": 25}, "added_cations_1e14_per_cm2": {"Ga": 5.44, "Ti": 1.81}, "method": "Learned potentials made this structure. NEP89 quenched the two films, and PET-MAD relaxed them, and then, with every mass set to 25 u, melted the middle of the stack at 5000 K, held it at 3200 K for 4.5 ps, cooled it to 1400 K in 9 ps and then to 100 K, and relaxed it. r²SCAN at 500 eV (PAW, Γ point, dipole correction) then relaxed it for up to 12 steps, towards 0.12 eV/Å. Atoms tagged 0 stayed where the potentials put them, and those tagged 2 moved as one body. The undoped stacks' and crystalline oxides' values were calculated beforehand in the DFT code, with the same PAW files. A threshold shift is the vacuum step of a blank, which is the same stack with a layer of HfO₂, less this stack's.", "check_against_measurements": "This method missed its check: for six elements, differences between mean shifts were 0.32 V off, where 0.25 was allowed and predicting no change gives 0.44. That supports a large change's direction, and not its size. The other quantities are unchecked. No measured shift was compared for Ga. Measured with Ti alone, in other stacks: about +0.25 V for 1 nm of its oxide (Maeng et al., Applied Physics Letters 96, 082905, 2010).", "limits": "There is no silicon channel, gate metal or fixed charge, and the layer was put at the interface by hand. The potentials have no explicit long-range electrostatics. PET-MAD's energies favour large dipoles more than r²SCAN's do, so it probably exaggerates differences between layers. The slab's free faces can set its gap. The melt's height is fixed by an assumed volume for each oxide, which the added thickness mostly repeats.", "note": "This is one small glass. Its step scatters from glass to glass by 0.6 to 1.2 V, depending on the layer, so only the mean of many is a prediction. A state's shares are as the DFT code divides it among the atoms, and another division would give other shares.", "zero_of_the_shifts": "The blank only adds HfO₂ to HfO₂, which should shift nothing, yet its vacuum step lies 0.26 ± 0.05 V from that of the stack with no layer, for an unknown cause. So the zero of these shifts is unsure by about that much, and those from the blank were mostly more negative than the measured ones.", "threshold_shift_of_all_cells_V": {"mean": 0.077, "standard_error": 0.066, "cells": 128, "mean_from_the_stack_with_no_layer": 0.342}, "r2SCAN": {"vacuum_step_hafnia_less_silica_eV": -0.868, "slab_gap_eV": 3.733, "highest_filled_state_shares": {"Si": 0.0, "O": 0.95, "Hf": 0.05, "Ti": 0.0, "Ga": 0.0}, "lowest_empty_state_shares": {"Si": 0.02, "O": 0.22, "Hf": 0.01, "Ti": 0.75, "Ga": 0.0}, "threshold_shift_V": -0.38, "largest_force_left_eV_per_angstrom": 0.076, "dopants": {"Ga": {"effective_coordination_number": 3.96, "oxygen_bond_angstrom": 1.856, "share_of_its_oxygens_on_Si": 0.36, "share_of_its_oxygens_on_Hf": 0.68}, "Ti": {"effective_coordination_number": 4.0, "oxygen_bond_angstrom": 1.82, "share_of_its_oxygens_on_Si": 0.75, "share_of_its_oxygens_on_Hf": 0.38}}, "Si_O_Si_bridges": 40, "oxygens_on_one_Si": 17, "O_O_bonds": 0}, "structure_from_the_learned_potentials": {"cell_angstrom": [10.5, 10.5, 29.0], "elements": "Si O O O O O O Si O Si O O Si O Si Si O O O O O O O Si O Si Si Si O Si O O Si O Si O O O Si Si O O O O O O Si Si O O O O O O Si Si O O O O O Si Si O O O O Si O Si O Si Hf O O Hf O O Hf Hf Hf O O Hf O O Hf O O O O O O Hf Hf O O Hf O O O O O O O O Hf O O Hf O O Hf Hf O O Hf O O O O O O Hf O Hf O O O Hf O O O Hf Hf Hf Hf O O O O O Hf Hf Ti O O O O O O O O Ga Ga O Ga Ga O O Ti O O Ga Ga", "tags": "111010101010111010011001010101100011111010010110000111001101001101000001211112221112221121212212111211121112221221221211222121111212212121212222111111111111111111111", "positions_angstrom": [[7.895, 3.032, 11.839], [3.878, 10.047, 10.854], [10.054, 9.965, 15.1], [4.388, 4.452, 6.346], [1.979, 8.611, 9.195], [7.135, 4.186, 6.278], [1.071, 1.064, 11.666], [8.097, 5.47, 6.654], [6.369, 2.663, 12.316], [2.338, 1.19, 6.09], [6.147, 1.09, 10.099], [5.652, 2.505, 7.723], [3.642, 5.005, 14.661], [6.805, 6.492, 10.247], [8.999, 4.083, 14.664], [0.326, 8.301, 8.715], [5.22, 8.099, 13.309], [5.387, 7.601, 8.323], [7.51, 8.94, 7.256], [9.109, 7.65, 15.633], [3.375, 4.169, 16.101], [2.685, 3.723, 8.058], [7.8, 0.941, 7.847], [0.182, 2.268, 11.033], [9.202, 10.196, 5.701], [6.151, 9.369, 13.664], [0.176, 9.542, 6.032], [2.925, 8.629, 10.499], [9.549, 5.746, 5.953], [5.587, 10.3, 10.936], [0.694, 6.409, 11.791], [5.148, 8.707, 6.061], [6.307, 1.23, 8.495], [0.181, 9.492, 7.647], [5.626, 7.556, 9.904], [4.55, 4.12, 13.588], [10.133, 8.262, 10.2], [5.286, 5.565, 15.432], [7.317, 5.164, 9.436], [5.132, 10.328, 6.318], [8.497, 3.35, 13.324], [1.743, 5.409, 6.118], [5.978, 4.854, 8.559], [0.459, 3.63, 11.917], [0.517, 6.892, 7.925], [3.333, 2.015, 9.941], [5.093, 2.605, 13.332], [0.481, 6.482, 6.351], [0.49, 7.967, 5.565], [2.345, 2.781, 5.632], [3.814, 0.568, 5.772], [6.256, 8.97, 10.364], [4.098, 7.488, 10.512], [9.046, 2.033, 11.194], [2.765, 4.144, 6.488], [6.256, 7.944, 6.993], [7.738, 4.141, 10.631], [4.619, 6.238, 18.301], [8.501, 5.274, 8.229], [6.081, 10.464, 12.453], [6.557, 0.323, 5.655], [7.849, 10.387, 6.586], [9.225, 8.761, 14.433], [9.931, 8.376, 12.977], [1.267, 0.123, 5.46], [0.771, 2.536, 9.536], [5.297, 0.058, 7.943], [2.272, 2.344, 8.803], [1.971, 1.234, 7.673], [5.749, 4.013, 7.169], [7.004, 6.656, 6.374], [0.346, 7.99, 11.704], [10.06, 2.261, 23.104], [2.016, 0.37, 19.768], [1.996, 2.834, 17.739], [0.596, 5.656, 19.309], [5.877, 0.516, 17.754], [3.662, 4.01, 23.531], [2.22, 7.508, 22.009], [4.811, 5.758, 23.097], [1.488, 3.149, 15.824], [4.131, 1.977, 19.066], [7.964, 2.165, 17.883], [10.059, 5.76, 23.113], [6.06, 5.759, 21.512], [6.102, 0.508, 23.479], [8.556, 4.114, 17.775], [6.69, 8.222, 17.286], [8.911, 7.511, 23.54], [7.296, 5.801, 17.734], [8.914, 0.517, 23.539], [7.08, 0.516, 19.904], [8.912, 4.009, 23.535], [4.809, 9.256, 23.103], [6.334, 9.313, 19.081], [0.81, 9.254, 21.528], [2.015, 4.364, 14.162], [6.123, 2.266, 19.221], [9.842, 5.331, 14.056], [0.854, 4.012, 23.478], [1.936, 7.572, 19.906], [9.945, 7.425, 19.346], [7.437, 4.013, 19.708], [3.338, 9.257, 21.715], [9.845, 5.689, 17.604], [4.834, 4.148, 19.894], [8.673, 7.432, 17.553], [8.59, 2.261, 21.716], [0.854, 0.51, 23.478], [7.476, 7.51, 22.006], [2.331, 9.212, 14.64], [3.662, 7.508, 23.53], [10.061, 9.26, 23.115], [3.537, 4.059, 18.358], [8.589, 9.262, 21.728], [3.334, 5.759, 21.714], [2.971, 7.651, 18.171], [0.817, 2.259, 21.522], [2.023, 4.006, 19.911], [4.02, 7.857, 16.375], [0.808, 5.763, 21.526], [3.341, 2.257, 21.721], [6.103, 4.015, 23.478], [0.851, 2.167, 19.339], [3.663, 0.506, 23.534], [0.339, 9.261, 19.461], [10.073, 3.753, 19.136], [1.448, 8.973, 17.697], [7.74, 4.255, 15.685], [7.477, 0.511, 22.011], [7.037, 7.511, 19.846], [8.588, 5.762, 21.725], [6.102, 7.505, 23.474], [6.146, 5.605, 19.487], [7.474, 4.012, 22.006], [1.299, 10.38, 15.952], [4.809, 2.258, 23.11], [0.244, 1.089, 17.431], [6.063, 2.265, 21.527], [2.12, 5.773, 18.005], [0.853, 7.511, 23.487], [6.063, 9.254, 21.521], [2.224, 4.008, 22.005], [2.226, 0.507, 22.007], [0.747, 5.036, 12.943], [5.241, 9.872, 14.925], [5.527, 2.212, 14.955], [1.676, 1.522, 14.925], [9.966, 0.645, 19.788], [8.87, 9.398, 18.236], [1.861, 8.654, 11.734], [3.938, 1.633, 12.848], [9.979, 3.429, 15.808], [9.024, 0.728, 18.137], [5.936, 3.861, 15.831], [3.17, 6.491, 14.212], [5.008, 0.676, 16.145], [3.509, 0.328, 18.622], [7.691, 9.158, 14.042], [5.62, 3.567, 17.588], [3.757, 8.202, 14.567], [4.3, 9.121, 18.981], [3.282, 0.398, 16.794], [2.862, 1.193, 11.492], [5.596, 6.841, 16.738]]}, "structure_after_r2SCAN": {"cell_angstrom": [10.5, 10.5, 29.0], "elements": "Si O O O O O O Si O Si O O Si O Si Si O O O O O O O Si O Si Si Si O Si O O Si O Si O O O Si Si O O O O O O Si Si O O O O O O Si Si O O O O O Si Si O O O O Si O Si O Si Hf O O Hf O O Hf Hf Hf O O Hf O O Hf O O O O O O Hf Hf O O Hf O O O O O O O O Hf O O Hf O O Hf Hf O O Hf O O O O O O Hf O Hf O O O Hf O O O Hf Hf Hf Hf O O O O O Hf Hf Ti O O O O O O O O Ga Ga O Ga Ga O O Ti O O Ga Ga", "tags": "111010101010111010011001010101100011111010010110000111001101001101000001211112221112221121212212111211121112221221221211222121111212212121212222111111111111111111111", "positions_angstrom": [[7.981, 3.029, 11.736], [3.928, 10.056, 10.814], [10.26, 10.088, 14.886], [4.388, 4.452, 6.346], [2.002, 8.593, 9.155], [7.135, 4.186, 6.278], [1.092, 1.037, 11.615], [8.097, 5.47, 6.654], [6.447, 2.717, 12.156], [2.338, 1.19, 6.09], [6.155, 1.128, 10.076], [5.652, 2.505, 7.723], [3.8, 5.163, 14.381], [6.818, 6.496, 10.238], [9.14, 4.18, 14.448], [0.326, 8.301, 8.715], [5.473, 8.171, 13.147], [5.387, 7.601, 8.323], [7.51, 8.94, 7.256], [9.307, 7.769, 15.503], [3.568, 4.339, 15.825], [2.685, 3.723, 8.058], [7.8, 0.941, 7.847], [0.206, 2.231, 10.972], [9.202, 10.196, 5.701], [6.354, 9.463, 13.54], [0.176, 9.542, 6.032], [2.967, 8.648, 10.447], [9.549, 5.746, 5.953], [5.629, 10.321, 10.885], [0.842, 6.449, 11.529], [5.148, 8.707, 6.061], [6.307, 1.23, 8.495], [0.181, 9.492, 7.647], [5.647, 7.566, 9.902], [4.634, 4.231, 13.295], [10.126, 8.332, 10.172], [5.469, 5.714, 15.118], [7.328, 5.176, 9.421], [5.132, 10.328, 6.318], [8.608, 3.312, 13.21], [1.743, 5.409, 6.118], [5.978, 4.854, 8.559], [0.504, 3.613, 11.812], [0.517, 6.892, 7.925], [3.336, 2.025, 9.934], [5.169, 2.702, 13.146], [0.481, 6.482, 6.351], [0.49, 7.967, 5.565], [2.345, 2.781, 5.632], [3.814, 0.568, 5.772], [6.287, 8.992, 10.3], [4.122, 7.498, 10.509], [9.079, 1.989, 11.09], [2.765, 4.144, 6.488], [6.256, 7.944, 6.993], [7.853, 4.172, 10.572], [4.836, 6.397, 18.008], [8.501, 5.274, 8.229], [6.227, 10.552, 12.344], [6.557, 0.323, 5.655], [7.849, 10.387, 6.586], [9.401, 8.863, 14.315], [10.048, 8.338, 12.896], [1.267, 0.123, 5.46], [0.764, 2.518, 9.477], [5.297, 0.058, 7.943], [2.272, 2.344, 8.803], [1.971, 1.234, 7.673], [5.749, 4.013, 7.169], [7.004, 6.656, 6.374], [0.428, 8.017, 11.609], [10.35, 2.45, 22.805], [2.27, 0.538, 19.48], [2.269, 2.982, 17.475], [0.844, 5.833, 19.04], [6.105, 0.694, 17.487], [3.952, 4.198, 23.232], [2.509, 7.697, 21.71], [5.1, 5.947, 22.798], [1.677, 3.304, 15.598], [4.383, 2.131, 18.829], [8.195, 2.348, 17.604], [10.348, 5.949, 22.814], [6.35, 5.948, 21.213], [6.392, 0.696, 23.18], [8.779, 4.286, 17.519], [6.879, 8.388, 17.012], [9.2, 7.7, 23.241], [7.482, 5.959, 17.432], [9.203, 0.706, 23.24], [7.356, 0.709, 19.612], [9.201, 4.198, 23.236], [5.098, 9.444, 22.804], [6.592, 9.507, 18.787], [1.099, 9.442, 21.229], [2.142, 4.528, 13.932], [6.359, 2.446, 18.957], [9.91, 5.422, 13.745], [1.143, 4.2, 23.178], [2.21, 7.752, 19.619], [10.207, 7.624, 19.122], [7.681, 4.212, 19.418], [3.627, 9.446, 21.416], [10.039, 5.878, 17.406], [5.074, 4.329, 19.632], [8.85, 7.597, 17.419], [8.879, 2.45, 21.416], [1.143, 0.699, 23.178], [7.765, 7.699, 21.707], [2.546, 9.398, 14.362], [3.951, 7.697, 23.231], [10.35, 9.448, 22.816], [3.769, 4.252, 18.091], [8.878, 9.451, 21.429], [3.624, 5.947, 21.415], [3.198, 7.83, 17.882], [1.106, 2.448, 21.223], [2.279, 4.204, 19.622], [4.215, 7.97, 16.083], [1.098, 5.952, 21.227], [3.63, 2.446, 21.422], [6.392, 4.204, 23.179], [1.098, 2.343, 19.057], [3.952, 0.695, 23.235], [0.586, 9.455, 19.19], [10.333, 3.914, 18.852], [1.668, 9.137, 17.409], [7.901, 4.4, 15.462], [7.766, 0.7, 21.712], [7.349, 7.687, 19.516], [8.877, 5.95, 21.426], [6.391, 7.694, 23.174], [6.366, 5.785, 19.198], [7.763, 4.2, 21.707], [1.517, 10.536, 15.688], [5.098, 2.447, 22.811], [0.468, 1.271, 17.16], [6.352, 2.454, 21.228], [2.332, 5.956, 17.706], [1.142, 7.699, 23.188], [6.353, 9.443, 21.222], [2.514, 4.197, 21.706], [2.515, 0.696, 21.708], [0.853, 5.094, 12.705], [5.411, 9.981, 14.751], [5.653, 2.376, 14.746], [1.861, 1.699, 14.669], [10.22, 0.83, 19.516], [9.05, 9.59, 17.993], [1.908, 8.73, 11.674], [4.042, 1.667, 12.74], [10.166, 3.614, 15.591], [9.246, 0.913, 17.883], [6.098, 4.029, 15.582], [3.325, 6.638, 13.912], [5.198, 0.838, 15.905], [3.767, 0.492, 18.36], [7.887, 9.306, 13.923], [5.813, 3.741, 17.332], [3.935, 8.33, 14.304], [4.554, 9.28, 18.681], [3.483, 0.561, 16.543], [2.883, 1.182, 11.476], [5.821, 6.992, 16.437]]}, "run_times": ["melt and quench of 2 cells with the learned potential PET-MAD, 64 runs (165 atoms): 2,139 to 5,651 s each on 4 vCPUs (AMD EPYC, Intel Xeon).", "r²SCAN relaxation, 128 runs (165 atoms): 107 to 778 s each on 16 vCPUs (AMD EPYC, Intel Xeon).", "HSE06 single point, 4 runs (165 atoms): 545 to 797 s each on 16 vCPUs (AMD EPYC)."]}